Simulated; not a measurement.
{"property": "adsorption energy", "adsorbate": "InMe3", "adsorbate_name": "trimethylindium", "adsorbate_formula": "C3H9In", "surface": "bare C54-TiSi₂(001)", "series": ["Adsorption of the compounds MMe3 on bare C54-TiSi₂(001), changing the central atom M", "Adsorption of InMe3 on bare silicides and aluminides, changing the compound"], "definition": "The energy of the slab with one adsorbate, less those of the relaxed clean slab and the free adsorbate, so that a negative one means binding. It has no zero-point, thermal or spin–orbit term.", "method": "Plane-wave PAW DFT, with a dipole correction and Gaussian smearing of 0.2 eV, extrapolated to none. r²SCAN+rVV10 relaxed the slabs at a cutoff of 570 eV with a shifted 2×2 mesh, and their energies are single points with a Γ-centred 3×3 mesh. rev-vdW-DF2, vdW-DF2 and optB88-vdW each relaxed the lowest structure and its references again, with no search of its own (so a looser form may be lower in it) and with the slab scaled to its own lattice, at 510 eV (570 for vdW-DF2 and optB88-vdW). The free adsorbate is in a box, at Γ with 0.01 eV of smearing, relaxed from a conformer that the learned potential OrbMol chose. The DFT code's cutoffs are the middle of a smooth edge, and its single points have its search for lower electronic states. The slab's runs have no spin.", "slab": "The slab was cut from the bulk crystal, with 4 atomic layers. The lowest 2 are held at the bulk's places. Its cell has 32 Ti and 64 Si, and one adsorbate on one side, which is 0.64 per nm².", "search": "The learned potential PET-MAD with D3 and another learned potential proposed poses from 240 starts and 48 further moves. DFT took a few steps in 17 trials, and went on to relax 9. The search was for the whole molecule, and didn't look for its reactions, whose products may lie much lower. Starts were put in contact, so a barrier may lie between the gas and a structure here.", "known_errors": "This sort of face wasn't checked against measurements. On others r²SCAN+rVV10 mostly bound small adsorbates too strongly, with mean errors of 23% for atoms, radicals and CO on bare metals, 31% for other molecules there and 41% on bare conducting compounds. Against the RPA on its own structures, on Cu, Ru, Mo and TiN, r²SCAN+rVV10 bound molecules more strongly by 0.42 eV on average (44%, in 38 cases), and atoms and radicals by 0.45 eV (12%, in 17). rev-vdW-DF2 did so by 21% and 13%. In 70 random cases, two searches that were at least as thorough as this one differed by over 0.05 eV in five (by up to 1.2 eV, or about 50%), and in a sixth only one of them found a minimum with the molecule whole. So a lower structure is missed in a few per cent or more. In 25 cases, 1.3 to 2 times the area moved the energy by 0.02 eV on average (1%), and 0.19 at most. On ten metallic faces two more held layers moved CO's and O's energies by 0.06 eV on average (2%), and by 0.13 at most.", "notes": ["This four-layer slab takes a slight (2×1) distortion, which is calculated and not a measured one.", "The energies here count from a higher, metastable form."], "adsorption_energy_eV": {"r²SCAN+rVV10": -1.76, "rev-vdW-DF2": -1.59, "vdW-DF2": null, "optB88-vdW": -1.64}, "why_null": {"vdW-DF2": "The slab doesn't keep its form in that functional, where atoms of the clean one moved by up to 1.0 Å."}, "agreement": "The 3 functionals agree on the sign. They span 0.17 eV, or 10% of r²SCAN+rVV10's value.", "lower_product_from_another_start": {"about": "So in r²SCAN+rVV10 the whole adsorbate is at best metastable. The barrier to this wasn't calculated and may be high, and other products may lie lower.", "binding": "It is split into C2H6In (bonded to the surface's Si and Ti) and CH3 (bonded to the surface's Si). Within the adsorbate 1 In–C bond opened. Within the slab 4 Si–Si bonds opened and 3 Si–Si bonds formed.", "energy_from_the_same_zero_eV": {"r²SCAN+rVV10": -2.43, "rev-vdW-DF2": -2.2, "vdW-DF2": null, "optB88-vdW": -2.34}, "why_null": {"vdW-DF2": "The slab doesn't keep its form in that functional, where atoms of the clean one moved by up to 1.0 Å."}}, "log10_of_the_desorption_rate_per_s": {"about": "Only an estimate, which takes the binding energy for the barrier. Its prefactor of 1e16 per second is assumed, and could be off by two or three powers of ten. Each 0.1 eV of error in the energy is about another, and r²SCAN+rVV10 mostly binds too strongly, so the true rate is probably higher, and may lie outside the range. A reaction may come first.", "150 °C": {"r²SCAN+rVV10": -5, "range_over_the_functionals": [-5, -3]}, "300 °C": {"r²SCAN+rVV10": 1, "range_over_the_functionals": [1, 2]}}, "in_r²SCAN+rVV10": {"geometry": {"about": "A bond here is a distance within 0.4 Å of the sum of two covalent radii, or 0.3 Å with H.", "binding": "1 of its C is bonded to 1 Ti of the surface; 1 of its H is bonded to 1 Ti of the surface; its In is bonded to 2 Si of the surface.", "bonds_to_the_surface": {"adsorbate C (which had bonds to 3 H and 1 In) to surface Ti": {"ang": [2.29], "bond_index_ICOBI": [0.43]}, "adsorbate H (which had bonds to 1 C) to surface Ti": {"ang": [2.14], "bond_index_ICOBI": [0.05]}, "adsorbate In (which had bonds to 3 C) to surface Si": {"ang": [2.84, 2.88], "bond_index_ICOBI": [0.37, 0.33]}}, "height_of_its_lowest_C_over_the_outermost_Si_and_Ti_ang": 2.46, "its_most_changed_bonds_free_and_adsorbed_ang": {"In–C": [[2.169, 2.404], [2.169, 2.188], [2.169, 2.186]], "C–H": [[1.091, 1.113], [1.089, 1.094], [1.089, 1.094], [1.089, 1.093]]}, "angles_free_and_adsorbed_deg": {"at its bonded In": [[119.3, 120.0, 120.7], [99.8, 102.0, 121.3]]}, "largest_move_in_the_slab_but_for_H_ang": {"Ti": 0.24}, "shortest_distance_to_its_periodic_images_ang": 7.36}, "parts_of_the_energy_eV": {"straining_the_slab": 0.21, "straining_the_adsorbate": 1.23, "joining_the_two_in_those_shapes": -3.2}, "rVV10's_term_within_the_whole_eV": -0.45, "bader_charges_e": {"net_on_the_adsorbate's_atoms": -0.35, "at_its_closest_bonds_before_and_after": {"adsorbate C (which had bonds to 3 H and 1 In)": [-0.38, -0.54], "adsorbate H (which had bonds to 1 C)": [-0.01, -0.04], "surface Ti": [1.23, 1.37], "adsorbate In (which had bonds to 3 C)": [1.23, 1.0]}}, "dipole_of_the_free_adsorbate_debye": 0.01, "work_function_clean_and_covered_eV": [3.84, 3.94], "d_band_centre_of_the_clean_site_from_the_fermi_level_eV": {"Ti": 0.97}, "other_relaxed_structures": [{"binding": "Its In is bonded to 1 Si of the surface; 2 of its H are each bonded to 1 Ti of the surface; 2 of its C are each bonded to 1 Ti of the surface.", "closest_bonds": ["adsorbate In (which had bonds to 3 C) to surface Si, 2.63 Å", "adsorbate H (which had bonds to 1 C) to surface Ti, 2.11 Å"], "energy_from_the_same_zero_eV": -1.64}], "structure": {"about": "In Å, from the slab's nearest atom, with z along the outward normal.", "cell_ang": [[12.547, 0.0, 0.0], [-1.763, 12.492, 0.0], [0.0, 0.0, 27.0]], "adsorbate": ["In 1.97 0.58 2.32", "C -0.35 -0.08 2.26", "H -0.18 -0.95 2.90", "H -1.27 -0.33 1.69", "H -0.66 0.76 2.89", "C 1.86 2.51 3.33", "H 1.03 3.08 2.90", "H 2.79 3.07 3.18", "H 1.70 2.38 4.40", "C 2.82 -1.17 3.31", "H 2.60 -1.17 4.38", "H 2.39 -2.07 2.85", "H 3.91 -1.20 3.18"], "nearest_atoms_of_the_slab": ["Ti 0.00 0.00 0.00", "Si -2.80 0.67 -0.27", "Si 2.75 -0.50 -0.18", "Si 1.86 1.97 -0.20", "Si -1.74 -2.42 -0.25", "Ti 3.50 -3.16 -0.22", "Ti 1.00 4.57 -0.22", "Si 0.81 -2.49 -0.21", "Si -0.90 2.65 -0.14", "Si 3.69 3.88 -0.21", "Si 5.38 -1.24 -0.15", "Ti 4.60 1.45 -0.24"]}}, "as_the_other_functionals_relaxed_it": {"rev-vdW-DF2": {"lattice_longer_by_percent": 0.6, "binding": "1 of its C is bonded to 1 Ti of the surface; 1 of its H is bonded to 1 Ti of the surface; its In is bonded to 1 Si of the surface.", "bond_from_its_C_to_Ti_ang": 2.3}, "optB88-vdW": {"lattice_longer_by_percent": 1.0, "binding": "1 of its C is bonded to 1 Ti of the surface; its In is bonded to 1 Si and 1 Ti of the surface; 1 of its H is bonded to 1 Ti of the surface.", "bond_from_its_C_to_Ti_ang": 2.3}}, "orbital_levels_from_the_vacuum_eV": {"about": "An empty level within 1.2 eV of the vacuum is left out.", "r²SCAN+rVV10": {"free_adsorbate": {"highest_filled": -6.04, "lowest_empty": -1.29}}}, "runs_below": "They are those on the slab with its adsorbate, and any that ran out of memory. The references' had like inputs, and are left out with their warnings. The first steps were stopped after six on purpose, which the DFT code can call a failure.", "run_times": ["relaxations with a learned potential, and not DFT (109 atoms): 39 s on one shared H100.", "search for poses with the learned potential PET-MAD-S 1.6.0 and D3 (109 atoms): 858 s on 16 vCPUs (Intel Xeon).", "r²SCAN+rVV10 first steps from several poses in the DFT code, 5 runs (109 atoms): 351 to 936 s each on 8 vCPUs (AMD EPYC).", "r²SCAN+rVV10 relaxation, 9 runs (109 atoms): 70 to 1,408 s each on 8 vCPUs (AMD EPYC, Intel Xeon).", "r²SCAN+rVV10 single point, 3 runs (109 atoms): 197 to 527 s each on 16 vCPUs (AMD EPYC, Intel Xeon).", "rev-vdW-DF2 relaxation, 2 runs (109 atoms): 468 to 787 s each on 8 vCPUs (Intel Xeon).", "rev-vdW-DF2 single point, 2 runs (109 atoms): 67 to 170 s each on 16 vCPUs (AMD EPYC, Intel Xeon).", "vdW-DF2 relaxation, 2 runs (109 atoms): 1,715 to 2,531 s each on 8 vCPUs (Intel Xeon).", "vdW-DF2 single point, 2 runs (109 atoms): 107 to 197 s each on 16 vCPUs (Intel Xeon).", "optB88-vdW relaxation, 2 runs (109 atoms): 497 to 504 s each on 8 vCPUs (AMD EPYC).", "optB88-vdW single point, 2 runs (109 atoms): 67 to 69 s each on 16 vCPUs (AMD EPYC)."]}